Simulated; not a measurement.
{"formula": "LuPu2O4", "space_group": "Fd-3m", "property": "orbital make-up of the electronic states", "method": {"name": "r²SCAN+U (U = 1 eV on Pu), with Löwdin's projections of the states", "program": "dft", "known_error": "We haven't tested it with a U on an f shell, and without a U another choice of orbitals often changes a share by 10 to 60% of itself, and typically moves a centre by 0.1 eV, or by 0.3 for an early metal's d and 0.7 for a metal's p."}, "notes": ["The DFT code projects the states on free atoms' orbitals, made orthogonal by Löwdin's method, and our own script averages over energy, so counts and shares are approximate.", "A shell's centre is the mean energy of the middle 80% of its filled states, over all its element's atoms, and its marks are the means around their 10% and 90% points. Its count includes its share of the bonds, so a formally empty shell has one too.", "What a shell has below the lowest energy that is counted, as in the 2s bands of N, O and F, is left out, so its count can be short.", "Energies are from the Fermi level, and states are counted down to −12 eV. A shell may have gaps between its marks, so its centre is a mean and needn't be a level. Weight in a distant band can pull a mark far out, and the centre too.", "The U lowers the filled states of the shell that it acts on and raises the empty ones, so these figures depend on its size.", "In reality the 5f states of Pu are much changed by spin–orbit coupling and by correlation, which are left out, so their figures are only a rough guide.", "Densities of states are of both spins, and are converged to about 5%, except beside narrow peaks and in dips. Those at the Fermi level are averaged over about 0.1 eV, so beside a steep edge they take in its tail.", "The rest of the states lies in shells that aren't named, such as most elements' outer s, or in no orbital, as between the atoms. Most metals' empty p shells aren't projected on, so their neighbours' counts and shares take in part of that weight.", "The d shells of Lu and Pu are wide enough to take in part of the neighbours' states, so their weight in the filled states and at the Fermi level can be too high.", "r²SCAN puts Lu's filled 4f levels too high, so their centre is too shallow.", "These states are calculated without spin–orbit coupling, which would split Lu 4f.", "The remaining notes are on the crystal's structure and ground state.", "The ground state's moments on plutonium are the spins alone, without the orbital moments that spin–orbit coupling brings. The real moments on plutonium, and their order, may be quite different, and in many such metals they vanish.", "r²SCAN+U can choose the wrong magnetic order, or give one to a crystal that really has none."], "caution": "Some of these results are doubtful; see the notes after them.", "structure": {"origin_choice": 2, "cell": {"a": 9.782}, "sites": [["Lu", "8a", 0.125, 0.125, 0.125], ["Pu", "16d", 0.5, 0.5, 0.5], ["O", "32e", 0.2495, 0.2495, 0.2495]], "relaxed_in": "r²SCAN+U (U = 1 eV on Pu)", "starting_structure": "a calculated one from the Open Quantum Materials Database"}, "values": {"filled_shells": {"Lu 5d": {"electrons_per_atom": 1.3, "centre_eV": -5.48, "lower_mark_eV": -6.3, "upper_mark_eV": -3.7}, "Lu 4f": {"electrons_per_atom": 14.0, "centre_eV": -5.1, "lower_mark_eV": -5.6, "upper_mark_eV": -4.6}, "Pu 6d": {"electrons_per_atom": 1.2, "centre_eV": -5.1, "lower_mark_eV": -6.5, "upper_mark_eV": -0.9}, "Pu 5f": {"electrons_per_atom": 5.4, "centre_eV": -1.29, "lower_mark_eV": -3.0, "upper_mark_eV": -0.6}, "O 2p": {"electrons_per_atom": 4.8, "centre_eV": -5.24, "lower_mark_eV": -6.3, "upper_mark_eV": -4.2}}, "states_at_the_fermi_level_per_eV_per_atom": 0.054, "mean_states_per_eV_per_atom_in_ranges_from_the_fermi_level": {"−1.5 to 0 eV": 0.69, "−0.3 to 0 eV": 0.24, "0 to 0.3 eV": 0.029, "0 to 1.5 eV": 0.43}, "shares_at_the_fermi_level_percent": {"Pu 5f": 83, "Pu 6d": 11, "O 2p": 1, "Lu 5d": 1, "the rest": 3}, "states_at_the_fermi_level_per_eV_per_atom_of_its_element": {"Lu 5d": 0.004, "Lu 4f": 0.0, "Pu 6d": 0.021, "Pu 5f": 0.16, "O 2p": 0.001}}, "ground_state": {"method": "r²SCAN+U", "program": "dft", "energy_above_hull_meV_per_atom": 204, "magnetic_order": "ferromagnetic"}, "notes_on_the_results": {"notes": ["Averaged over about 0.1 eV, the curve that gives the ranges' means has 0.149 at its own Fermi level, so the figures at the Fermi level depend much on how the states are smeared and sampled.", "Within 1.5 eV of the Fermi level the density of states, per eV and atom and averaged over about 0.1 eV, is highest (1.31) at −1.00 eV. It stays above half of that from −1.28 to −0.58 eV. Within 1.5 eV of the Fermi level it is lowest (0.029) at +0.15 eV.", "The remaining notes are on the crystal's structure and ground state.", "The lowest calculated mixture of competing phases rests on the fitted energy of Pu, with which that metal's compounds can be off by 1 eV for each of its atoms. Alloys and other metal-rich compounds of Pu are left out in r²SCAN+U, and one of them might lower the mixture.", "An order of the f orbitals strains the crystal by up to 1.3% and shifts atoms by up to 0.03 Å, which is averaged out in the structure that is given.", "The electrons with a U may settle in several states, and this is the lowest that a search found in this cell. An order of f orbitals can distort a crystal far more here than it really does.", "The crystal comes out as a metal with its U, which suits insulators: a U favours moments, and an order of charges or orbitals that would open a gap can be missed.", "Spin–orbit coupling takes the ground state's density of states at the Fermi level from 0.05 to 0.09 per eV per atom."]}, "run_times": {"this_property": ["r²SCAN+U single point with density of states (14 atoms, 7×7×7 k-mesh, 12×12×12 k-mesh for the density of states, spin-polarised): 4.6 min on 16 vCPUs (Intel Xeon)."]}}